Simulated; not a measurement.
{"material": "amorphous SiO₂/largely crystalline HfO₂ with an oxide layer of V, at 3.6×10¹⁴ cations/cm²", "family": "thinner and thicker dipole layers between amorphous silica and largely crystalline hafnia", "design": {"dopant": "V", "codopant": null, "share": 50, "cations": 4}, "added_cations_1e14_per_cm2": {"V": 3.63}, "method": "Learned potentials made this structure. NEP89 quenched the two films, and PET-MAD relaxed them, and then, with every mass set to 25 u, melted the middle of the stack at 5000 K, held it at 3200 K for 4.5 ps, cooled it to 1400 K in 9 ps and then to 100 K, and relaxed it. r²SCAN at 500 eV (PAW, Γ point, dipole correction) then relaxed it for up to 12 steps, towards 0.12 eV/Å. Atoms tagged 0 stayed where the potentials put them, and those tagged 2 moved as one body. The undoped stacks' and crystalline oxides' values were calculated beforehand in the DFT code, with the same PAW files. A threshold shift is the vacuum step of a blank, which is the same stack with a layer of HfO₂, less this stack's. The blank's layer has as many cations as this one. What HSE06 adds to the blank is taken from a blank with eight. No cell was tested for whether bonds still join the silica to the hafnia.", "check_against_measurements": "At this dose the method failed its check. With La, Al and Y, mean shifts from the blank were 0.165 V off, where predicting no shift gives 0.166, though the three came out in the measured order. From the stack with no layer, which wasn't the check's zero, they were 0.05 V off. The measured values were interpolated or scaled from other doses, and the other elements and quantities are unchecked at this one. No measured shift was compared for V.", "limits": "There is no silicon channel, gate metal or fixed charge, and the layer was put at the interface by hand. The potentials have no explicit long-range electrostatics. PET-MAD's energies favour large dipoles more than r²SCAN's do, so it probably exaggerates differences between layers. The slab's free faces can set its gap. The melt's height is fixed by an assumed volume for each oxide, which the added thickness mostly repeats.", "note": "This is one small glass. Its step scatters from glass to glass by 0.6 to 1.2 V, depending on the layer, so only the mean of many is a prediction. A state's shares are as the DFT code divides it among the atoms, and another division would give other shares.", "zero_of_the_shifts": "The blank only adds HfO₂ to HfO₂, which should shift nothing, yet its vacuum step lies 0.21 ± 0.05 V from that of the stack with no layer, for an unknown cause. So the zero of these shifts is unsure by about that much, and those from the blank were mostly more negative than the measured ones. This layer's mean shift is negative from the blank and positive from the stack with no layer, so the calculation doesn't show which way it moves a threshold.", "threshold_shift_of_all_cells_V": {"mean": -0.183, "standard_error": 0.064, "cells": 127, "mean_from_the_stack_with_no_layer": 0.032}, "r2SCAN": {"vacuum_step_hafnia_less_silica_eV": -1.097, "slab_gap_eV": 2.386, "highest_filled_state_shares": {"O": 0.96, "Si": 0.0, "Hf": 0.04, "V": 0.0}, "lowest_empty_state_shares": {"O": 0.28, "Si": 0.01, "Hf": 0.02, "V": 0.69}, "threshold_shift_V": -0.564, "largest_force_left_eV_per_angstrom": 0.102, "dopants": {"V": {"effective_coordination_number": 3.92, "oxygen_bond_angstrom": 1.703, "share_of_its_oxygens_on_Si": 0.33, "share_of_its_oxygens_on_Hf": 0.6}}, "Si_O_Si_bridges": 42, "oxygens_on_one_Si": 12, "O_O_bonds": 0}, "structure_from_the_learned_potentials": {"cell_angstrom": [10.5, 10.5, 28.0], "elements": "O Si O O O O Si O O O Si O O O Si O O Si O Si O Si O O O Si O Si Si O Si Si O O O O Si O O O O O Si O O O O O Si Si Si Si O O O O O O O O Si O O Si Si Si O O Si O Si O O Hf O Hf Hf Hf Hf O Hf O Hf Hf O O Hf O Hf O Hf O Hf O O Hf O O O Hf O Hf O O O O O O O O O O Hf O O O O O O O O O O O Hf Hf Hf O Hf O O Hf O O O O Hf O Hf O Hf O O O V O O V O O O O V O O V O O", "tags": "01010000100110100100010101110100001000111101111011010101101111101001001111221122122112121211222211111221222112212122211112221221111212111222212111111111111111", "positions_angstrom": [[2.121, 7.28, 5.051], [6.172, 8.812, 9.802], [10.264, 1.556, 7.786], [7.414, 0.227, 12.56], [2.691, 8.242, 7.541], [8.355, 8.876, 6.606], [4.831, 10.38, 5.935], [0.05, 10.174, 5.826], [0.128, 7.656, 17.288], [6.27, 8.581, 8.174], [0.687, 0.964, 6.563], [2.961, 8.97, 11.381], [1.672, 2.485, 9.555], [10.127, 7.461, 5.422], [2.079, 7.634, 11.178], [0.096, 8.623, 7.838], [5.405, 4.219, 6.201], [5.802, 5.781, 9.947], [1.073, 3.748, 7.391], [0.381, 2.865, 8.546], [3.674, 9.359, 5.357], [9.513, 2.491, 10.971], [3.021, 3.514, 5.528], [9.145, 5.814, 12.336], [0.8, 4.905, 5.067], [2.1, 5.08, 14.894], [8.442, 6.325, 15.59], [7.212, 0.182, 14.152], [0.868, 6.426, 5.635], [7.314, 5.346, 10.386], [1.425, 3.586, 5.816], [3.498, 0.993, 8.158], [4.831, 1.484, 5.461], [4.603, 10.494, 7.527], [7.649, 9.214, 10.372], [6.742, 6.724, 6.444], [9.913, 8.779, 6.376], [4.023, 2.496, 7.76], [3.033, 0.274, 9.474], [2.684, 3.671, 11.699], [9.624, 9.526, 12.189], [8.412, 3.34, 11.781], [6.857, 8.356, 6.688], [4.883, 4.787, 10.829], [2.959, 6.337, 11.395], [9.763, 3.365, 9.593], [5.652, 7.358, 10.332], [1.055, 6.288, 7.254], [3.62, 4.954, 11.814], [7.942, 4.895, 11.821], [1.317, 7.613, 8.144], [0.136, 8.787, 13.184], [0.813, 2.128, 5.413], [0.939, 7.738, 12.289], [2.126, 0.716, 7.305], [5.629, 0.15, 14.4], [2.993, 1.124, 11.697], [6.137, 9.443, 5.692], [8.931, 1.026, 10.598], [1.414, 7.46, 9.724], [3.632, 10.33, 10.87], [0.436, 2.257, 11.768], [4.206, 5.121, 13.334], [5.452, 5.758, 6.814], [8.399, 10.222, 11.396], [3.242, 7.932, 6.023], [4.287, 6.706, 6.208], [5.192, 9.957, 10.5], [4.372, 2.923, 6.217], [5.309, 5.519, 8.421], [1.965, 2.333, 11.17], [6.838, 5.006, 13.057], [4.219, 9.683, 19.257], [9.435, 3.473, 18.801], [2.506, 3.369, 20.928], [4.257, 4.784, 21.413], [2.284, 2.97, 18.881], [9.488, 0.408, 18.687], [4.256, 10.031, 21.427], [6.011, 5.896, 21.133], [7.488, 5.646, 17.293], [9.505, 3.366, 20.932], [0.756, 4.781, 21.413], [4.09, 6.019, 17.22], [3.632, 8.841, 14.688], [2.506, 0.644, 21.131], [0.88, 5.892, 17.713], [4.255, 8.657, 22.899], [9.05, 8.297, 16.279], [7.752, 3.408, 22.886], [5.579, 8.988, 15.491], [4.256, 2.659, 19.167], [9.507, 2.115, 22.515], [2.506, 8.618, 20.943], [4.253, 3.412, 22.884], [0.757, 10.029, 21.427], [2.189, 9.636, 16.745], [5.549, 5.022, 18.208], [0.744, 9.868, 19.296], [9.896, 5.751, 14.167], [5.754, 7.433, 13.93], [7.758, 4.781, 21.417], [0.756, 6.216, 22.944], [7.799, 9.909, 19.338], [4.257, 0.972, 22.944], [6.004, 3.371, 20.929], [6.004, 8.619, 20.944], [7.666, 4.529, 19.283], [0.397, 1.993, 19.039], [0.757, 0.971, 22.945], [0.759, 3.41, 22.884], [8.011, 1.398, 14.859], [2.507, 7.362, 22.523], [2.449, 1.834, 17.19], [7.762, 6.215, 22.947], [9.506, 0.638, 21.136], [6.008, 0.644, 21.133], [8.006, 1.978, 18.825], [9.134, 3.882, 14.561], [7.372, 3.583, 16.73], [7.54, 7.663, 17.665], [9.508, 5.894, 21.129], [9.505, 8.615, 20.942], [4.256, 6.217, 22.943], [6.11, 3.085, 18.67], [7.755, 10.029, 21.429], [6.007, 2.119, 22.514], [2.694, 4.562, 17.71], [2.423, 8.981, 18.694], [9.786, 2.522, 16.821], [4.929, 7.848, 17.229], [2.507, 2.12, 22.513], [0.772, 4.551, 19.318], [2.505, 5.896, 21.128], [2.577, 7.036, 18.35], [1.308, 5.361, 13.535], [6.131, 9.009, 18.612], [7.757, 0.97, 22.949], [9.508, 7.362, 22.523], [0.757, 8.657, 22.899], [6.008, 7.364, 22.524], [3.24, 0.918, 14.856], [7.752, 8.656, 22.9], [9.434, 5.222, 17.737], [2.446, 9.909, 15.096], [1.081, 9.854, 13.978], [0.751, 5.162, 15.858], [5.664, 5.795, 14.064], [3.096, 6.19, 15.508], [5.775, 5.554, 15.767], [6.061, 10.131, 17.065], [7.618, 9.242, 14.889], [8.569, 2.813, 15.719], [4.954, 2.585, 16.588], [10.016, 7.881, 14.382], [3.463, 2.299, 15.946], [9.391, 10.121, 16.949], [2.782, 3.603, 15.01]]}, "structure_after_r2SCAN": {"cell_angstrom": [10.5, 10.5, 28.0], "elements": "O Si O O O O Si O O O Si O O O Si O O Si O Si O Si O O O Si O Si Si O Si Si O O O O Si O O O O O Si O O O O O Si Si Si Si O O O O O O O O Si O O Si Si Si O O Si O Si O O Hf O Hf Hf Hf Hf O Hf O Hf Hf O O Hf O Hf O Hf O Hf O O Hf O O O Hf O Hf O O O O O O O O O O Hf O O O O O O O O O O O Hf Hf Hf O Hf O O Hf O O O O Hf O Hf O Hf O O O V O O V O O O O V O O V O O", "tags": "01010000100110100100010101110100001000111101111011010101101111101001001111221122122112121211222211111221222112212122211112221221111212111222212111111111111111", "positions_angstrom": [[2.121, 7.28, 5.051], [6.097, 8.79, 9.805], [10.264, 1.556, 7.786], [7.223, 0.202, 12.62], [2.691, 8.242, 7.541], [8.355, 8.876, 6.606], [4.831, 10.38, 5.935], [0.05, 10.174, 5.826], [-0.209, 7.548, 17.398], [6.27, 8.581, 8.174], [0.687, 0.964, 6.563], [2.812, 8.994, 11.396], [1.65, 2.485, 9.558], [10.127, 7.461, 5.422], [1.936, 7.651, 11.23], [0.096, 8.623, 7.838], [5.405, 4.219, 6.201], [5.683, 5.76, 9.969], [1.073, 3.748, 7.391], [0.381, 2.865, 8.546], [3.674, 9.359, 5.357], [9.429, 2.453, 10.958], [3.021, 3.514, 5.528], [8.882, 5.817, 12.404], [0.8, 4.905, 5.067], [1.697, 4.925, 14.953], [8.079, 6.234, 15.672], [6.918, 0.061, 14.192], [0.868, 6.426, 5.635], [7.152, 5.253, 10.432], [1.425, 3.586, 5.816], [3.498, 0.993, 8.158], [4.831, 1.484, 5.461], [4.603, 10.494, 7.527], [7.549, 9.189, 10.42], [6.742, 6.724, 6.444], [9.913, 8.779, 6.376], [4.023, 2.496, 7.76], [3.025, 0.292, 9.474], [2.504, 3.683, 11.723], [9.415, 9.486, 12.295], [8.342, 3.307, 11.778], [6.857, 8.356, 6.688], [4.675, 4.827, 10.814], [2.796, 6.366, 11.558], [9.723, 3.318, 9.584], [5.567, 7.34, 10.328], [1.055, 6.288, 7.254], [3.448, 4.951, 11.846], [7.762, 4.817, 11.87], [1.317, 7.613, 8.144], [-0.096, 8.699, 13.267], [0.813, 2.128, 5.413], [0.763, 7.752, 12.312], [2.126, 0.716, 7.305], [5.329, -0.039, 14.362], [2.932, 1.129, 11.702], [6.137, 9.443, 5.692], [8.794, 0.992, 10.656], [1.388, 7.433, 9.728], [3.552, 10.318, 10.889], [0.346, 2.18, 11.744], [4.002, 5.013, 13.384], [5.452, 5.758, 6.814], [8.236, 10.21, 11.47], [3.242, 7.932, 6.023], [4.287, 6.706, 6.208], [5.102, 9.905, 10.525], [4.372, 2.923, 6.217], [5.309, 5.519, 8.421], [1.878, 2.31, 11.179], [6.625, 4.856, 13.078], [3.727, 9.501, 19.33], [8.958, 3.335, 18.871], [2.003, 3.177, 21.024], [3.754, 4.592, 21.509], [1.803, 2.829, 18.97], [9.011, 0.242, 18.826], [3.753, 9.839, 21.523], [5.508, 5.704, 21.229], [7.073, 5.567, 17.382], [9.002, 3.174, 21.028], [0.253, 4.589, 21.509], [3.664, 5.877, 17.26], [3.312, 8.676, 14.805], [2.003, 0.452, 21.227], [0.46, 5.735, 17.801], [3.752, 8.465, 22.995], [8.718, 8.19, 16.362], [7.249, 3.216, 22.982], [5.271, 8.848, 15.525], [3.779, 2.592, 19.264], [9.004, 1.923, 22.611], [2.003, 8.425, 21.039], [3.75, 3.22, 22.98], [0.254, 9.837, 21.523], [1.852, 9.498, 16.862], [5.128, 4.898, 18.242], [0.256, 9.702, 19.402], [9.535, 5.662, 14.258], [5.514, 7.294, 13.974], [7.255, 4.589, 21.513], [0.253, 6.023, 23.04], [7.297, 9.756, 19.431], [3.754, 0.78, 23.04], [5.5, 3.179, 21.025], [5.501, 8.427, 21.04], [7.192, 4.388, 19.372], [-0.093, 1.84, 19.119], [0.254, 0.779, 23.041], [0.256, 3.218, 22.98], [7.635, 1.276, 14.985], [2.004, 7.17, 22.619], [2.046, 1.689, 17.292], [7.259, 6.023, 23.043], [9.003, 0.446, 21.232], [5.506, 0.452, 21.229], [7.545, 1.842, 18.866], [8.75, 3.785, 14.594], [7.027, 3.499, 16.802], [7.161, 7.59, 17.698], [9.005, 5.702, 21.225], [9.002, 8.423, 21.038], [3.753, 6.024, 23.039], [5.646, 2.965, 18.733], [7.252, 9.837, 21.525], [5.504, 1.927, 22.61], [2.248, 4.41, 17.779], [1.926, 8.793, 18.798], [9.439, 2.505, 16.864], [4.594, 7.652, 17.251], [2.004, 1.928, 22.609], [0.314, 4.388, 19.402], [2.002, 5.704, 21.224], [2.193, 6.866, 18.42], [0.923, 5.234, 13.593], [5.647, 8.875, 18.662], [7.254, 0.778, 23.045], [9.005, 7.17, 22.619], [0.254, 8.465, 22.995], [5.505, 7.172, 22.62], [2.99, 0.779, 15.036], [7.249, 8.464, 22.996], [9.0, 5.141, 17.868], [2.16, 9.78, 15.227], [0.802, 9.767, 14.115], [0.353, 5.048, 15.93], [5.453, 5.653, 14.111], [2.707, 6.028, 15.545], [5.435, 5.394, 15.799], [5.591, 10.005, 17.116], [7.329, 9.137, 14.952], [8.202, 2.727, 15.776], [4.563, 2.478, 16.753], [9.749, 7.776, 14.442], [3.076, 2.197, 16.08], [8.979, 10.007, 17.066], [2.385, 3.452, 15.068]]}, "run_times": ["melt and quench of 2 cells with the learned potential PET-MAD, 64 runs (158 atoms): 4,164 to 5,514 s each on 4 vCPUs (AMD EPYC).", "r²SCAN relaxation, 128 runs (158 atoms): 107 to 878 s each on 16 vCPUs (AMD EPYC, Intel Xeon).", "HSE06 single point, 4 runs (158 atoms): 490 to 1,251 s each on 16 vCPUs (AMD EPYC, Intel Xeon)."]}